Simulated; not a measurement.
{"formula": "Ir4Ge5", "space_group": "P-4c2", "property": "surface energy and band edges", "of": {"face": "(1 0 4)", "terminations": ["Ge, with Ge at 0.11 Å and Ge at 0.29 Å beneath it as cut", "2 Ge, with Ge at 0.50 Å beneath it as cut"]}, "method": {"name": "r²SCAN on a slab", "program": "dft", "known_error": "In our r²SCAN tests on ten faces, ionisation energies were 0.8 eV too low on average and up to 1.7 (MgO and ZnO), and seven faces' affinities 0.4 eV off on average and up to 1.2; the surface energy is untested."}, "notes": ["The band edges given are the crystal's own.", "Broken Ge–Ge bonds may be left dangling, and a face that rebonds can have a far lower energy and other band edges.", "The surface stress is rough: in our test on one face of a metal, it went from 0.8 to 1.9 N/m with the mesh and the thickness.", "The slab's two sides differ, so its energy and stress are their means, and any pair of numbers is in the order of the terminations.", "The slab is bare and stoichiometric. A learned potential (PET-OMat) chose its cut and starting positions, from which r²SCAN relaxed it, with its middle held. A reconstruction may have been missed.", "The values leave out spin–orbit coupling.", "The remaining notes are on the crystal's structure and ground state.", "In an intermetallic compound, boride, carbide or silicide of a transition metal, the gap in r²SCAN can be too wide as well as too narrow."], "caution": "Some of these results are doubtful; see the notes after them.", "structure": {"cell": {"a": 5.643, "c": 18.365}, "sites": [["Ir", "2a", 0, 0, 0.25], ["Ir", "2c", 0, 0, 0], ["Ir", "4h", 0.5, 0.5, 0.1361], ["Ir", "4i", 0, 0.5, 0.0557], ["Ir", "4i", 0, 0.5, 0.3237], ["Ge", "4e", 0.3222, 0.3222, 0.25], ["Ge", "8j", 0.1465, 0.2252, 0.6448], ["Ge", "8j", 0.1961, 0.341, 0.4445]], "relaxed_in": "r²SCAN", "starting_structure": "a calculated one from the Materials Project", "slab": {"atoms": 180, "thickness_A": 17.8, "surface_cell": {"a": 5.64, "b": 29.1, "gamma": 90.0}}}, "values": {"mean_surface_energy_J_per_m2": 1.47, "ionisation_energy_eV": [4.6, 4.59], "electron_affinity_eV": [4.38, 4.36], "work_function_eV": [4.78, 4.77], "mean_tensile_surface_stress_averaged_over_directions_N_per_m": 1.0, "outer_atoms_move_out_from_slab_middle_A": [{"Ge": -0.26}, {"Ge": {"least": -0.27, "greatest": -0.16}}]}, "ground_state": {"method": "r²SCAN", "program": "dft", "energy_above_hull_meV_per_atom": 0, "magnetic_order": "none"}, "notes_on_the_results": {"notes": ["Relaxing moves Ge atoms by up to 1.1 Å, so the values are of a face that has rearranged, and may no longer end as it was cut.", "The slab has no gap, because its faces have states of their own or charge passes between them. Moments or a larger reconstruction could open a gap and lower the energy.", "In the slab's middle the Fermi level lies 0.2 eV under the crystal's gap. In a thick crystal, charge would pass between the face and the inside and bend the bands, so the ionisation energy and the affinity may be too low by about as much.", "HSE06 wasn't run on this slab, and so gives no band edges, but it gives the crystal a gap of 0.43 eV. In our tests on eight semiconductors of Ru or Ir, HSE06's gaps were 0.3 eV wider than measured on average, and r²SCAN's were the nearer in six.", "The cut breaks 18.3 Ir–Ge (2.40 to 3.06 Å) and 3.7 Ge–Ge (2.84 to 2.85 Å) bonds per nm², besides 2.4 Ir–Ir (2.92 to 3.00 Å) contacts, for the two new faces together.", "Another cut of this face gives 1.51 J/m², as the mean of its two sides.", "The remaining notes are on the crystal's structure and ground state.", "Learned potentials relaxed some other structures of this formula and put them higher, and DFT didn't calculate them, so one may still be lower.", "The ground state's band edges weren't searched for again with spin–orbit coupling, so its gap with that may be too wide."]}, "run_times": {"this_property": ["The learned potential PET-OMat, first guess at the structure, which DFT may not use (36 atoms): 16 s on 4 vCPUs (AMD EPYC).", "The learned potential PET-OMat, screening and relaxations of candidate slabs, 4 runs: from 2.5 min (at most 128 atoms, 1 face) to 6.3 min (at most 128 atoms, 9 faces) on 16 vCPUs (AMD EPYC), summing to 16 min.", "r²SCAN single point, 30 runs: from 26 s (72 atoms, 9 k-points, cell with vacuum) to 14 min (180 atoms, 20 k-points, cell with vacuum) on 16 vCPUs (AMD EPYC), summing to 2.3 h.", "r²SCAN single point, 3 runs (36 atoms): from 30 s (50 k-points) to 61 s (60 k-points) on 4 vCPUs (AMD EPYC), summing to 2.4 min.", "r²SCAN relaxation in a fixed cell, 16 runs (cell with vacuum): from 36 s (36 atoms, 16 k-points, 7 steps) to 11 min (108 atoms, 14 k-points, 11 steps) on 16 vCPUs (AMD EPYC), summing to 69 min.", "r²SCAN relaxation in a fixed cell, 2 runs (180 atoms, 14 k-points, cell with vacuum, 6 steps): 6.5 to 8.6 min each on 32 vCPUs (AMD EPYC).", "HSE06 single point with band energies, 2 runs (36 atoms, 18 k-points): 55 s (bands at 2 k-points) and 1.7 min (bands at 3 k-points) on 32 vCPUs (AMD EPYC).", "r²SCAN single point with band energies (36 atoms, 36 k-points, bands at 1 k-point): 31 s on 4 vCPUs (AMD EPYC).", "HSE06 single point, 3 runs (cell with vacuum): from 3.2 min (36 atoms, 16 k-points) to 21 min (72 atoms, 8 k-points) on 16 vCPUs (AMD EPYC), summing to 32 min.", "HSE06 single point (72 atoms, 8 k-points, cell with vacuum): 10 min on 32 vCPUs (Intel Xeon).", "Together these used 84 vCPU-hours.", "These runs were for 6 cuts of its faces together."]}}